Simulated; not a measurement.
{"film": "HfSi", "face": "HfSi(210)", "precursor": "HfF4", "co_reactants": ["SiH2Cl2"], "about": "A calculated cycle of thermal atomic layer deposition (ALD), in growth on one face of the film itself, so it says nothing of nucleation on another material. Its values are calculated, and use a measurement only where they say so. The precursor and the process may never have been tried, and volatility wasn't calculated. * marks an adsorbed species, (g) a gas and (s) a solid. Formulas show which atoms are joined, and no multiple bonds.", "caveat": "In rev-vdW-DF2's tests of this slab with Cl, CO and an adatom, a finer k-mesh than the energies' moved an energy of adsorption by up to 0.004 eV (0.2%), a wider cell (where the site was the same) by 0.009 eV (0.5%), and more held layers by 0.07 eV (4.1%), where the percentages are of those energies' mean size.", "series": ["Thermal ALD on HfSi(210) with SiH2Cl2, in which the metal's precursor changes", "Thermal ALD on HfSi(210) from HfF4, in which the co-reactant changes", "Thermal ALD from HfF4 and SiH2Cl2, in which the film or its face changes"], "conditions": "HfF4 at 10 Pa for 2 s, then SiH2Cl2 at 100 Pa for 10 s, each followed by 5 s in vacuum. Single HfF4 units are in equilibrium with larger molecules, which are taken to land as such units with no barrier.", "method": {"slab": "The slab was cut from the crystal at rev-vdW-DF2's lattice (a = 6.878, b = 3.778, c = 5.234 Å), and is 6.0 Å thick, with its lowest 42% of atoms held and Si outermost. In rev-vdW-DF2 it had the lowest surface energy of 39 endings of 9 low-index faces that aren't polar, each in its smallest cell, at chemical potentials midway between those of the film's equilibria with its two neighbouring solids.", "dft": "Plane-wave PAW DFT in our DFT code. Each adsorbed fragment and each step was calculated alone on a slab about 11 to 14 Å wide. Learned potentials proposed poses and paths, and rev-vdW-DF2 gave the structures and the adsorbates' harmonic vibrations. r²SCAN+rVV10, optB88-vdW and RPBE are single points on those. optB88-vdW is close kin to rev-vdW-DF2, so their agreement shows little. RPBE has no dispersion, and can leave a molecule unbound on those structures, which acts as a false barrier to its landing, so its kinetics means little for bulky precursors.", "network": "The steps were listed by rule: the loss of each ligand, the scissions of small fragments, chosen transfers of H and of ligands, and the ways to volatile products. A step outside that list may be faster. A metal complex or silane that any of our cycles doses is taken only in the pose in which it lands, even where a step makes it on the face. Some have a form that is lower by 0.2 to about 2 eV, so such a step can be far too slow.", "rates": "Harmonic transition-state theory, on the adsorbates' own modes less a saddle's lowest, with those under 50 cm⁻¹ raised to that, and ideal gases with their full entropy. There's no tunnelling, and equivalent paths count once. Diffusion and a molecule's landing in its adsorbed state are assumed to have no barrier. An atom joins or leaves a solid, with no barrier, as a bare adatom. On a flat face a lone one usually lies well above the solid, so the last ligand may leave more easily at a real step or island. A metal atom can also do so with one of the face's O, as at a kink, and in a further run with one halogen. Either can give etching, which may or may not be real. Where DFT's layers of a compound film's own elements, or of Al or Zn, gather into islands, atoms also pass straight between those and the solids, which can speed etching as well as growth, though a step's values are a lone adatom's. Other atoms first have to leave theirs.", "simulation": "Our own mean-field rate equations, with 15 sites a nm² and nothing fitted to measurements, ran from the clean face for up to 100 cycles. Residues can go on building up for thousands, so even a growth that isn't marked as still changing may later fall, or stop. By-products never return, one with a metal, Si or B but no C or H leaves no faster than its vapour pressure in that functional allows (where it isn't also a reactant, and the calculated solids and 100 Pa of O2 can make it up; RPBE's is often many powers of ten above the others', and can give false etching), and the face keeps its structure. In a cycle, residues stay on top and block the face, and a solid that their chemical potentials favour is only noted. The precursor was also run by itself, on the steps that all its cycles on this face share, and once more with its metal's carbides, nitrides, oxides and phosphides free to grow and one atomic layer of the film within reach. Any carbon of its own can also become graphite, with no barrier, in a third such run, and in no other. In those three its own O, and its N except on a nitride, are crowded as its other fragments are. No other solid has a surface of its own, so the model can miss the growth of an oxide that ends a real window. The cycles ended sooner only where they repeated exactly, or were very slow to integrate. Any others are marked as still changing if their deposit varied by over 5% plus 0.005 atoms a nm² in the last 30, unless they swing. A swing's mean can depend on the time steps. The metal and each calculated compound of the film's two elements can grow, with no barrier to nucleation or to mixing, though a bare metal atom reaches a compound only through its pure solid, and one atomic layer of the earlier film can react in each cycle, or in the whole of a reactant's run by itself. Many windows rest on that depth. Si or B that nothing takes up stays adsorbed, so its dose limits itself by assumption. Bare foreign adatoms that are under 1e-20 a site name no solid, unless the face also holds islands of them, or bare carbon chains.", "crowding": "A fragment's binding weakens as in DFT's layers of it, or of one with the same two or more atoms other than H, and steeply beyond the densest, which a small cell can make too sharp for a large ligand. Any other, and NH3, is raised by the layer's spreading pressure times its van der Waals footprint, and if it's volatile by at most its binding. Any attraction in DFT's layers is left out, unless single atoms gather into islands. A gas with a calculated vapour pressure counts as volatile above 1e-4 Pa, a sharp switch that can itself start or stop the growth. Only this cycle's own layers lend their curves, so another cycle on this face may crowd the same fragment differently. A molecule that may lie on top of the layer takes almost no room, so one that evaporates slowly can pile up past a layer. A metal complex's saddle is raised as its reactants are, and any other by the mean of its two sides. There are no hydrogen bonds between unlike species, so NH3 and H2O are hindered too much. In 5678 of our rev-vdW-DF2 calculations of a fragment or a saddle in a layer of another, made after this rule was chosen, the mean rise was 0.52 eV, and 0.80 eV by this rule, whose mean error was 0.50 eV (77% of the rises' mean size). 40% of those layers were of O, CO, Cl or F, and 75% on pure metals. A full layer can jam, since a step's products need their whole size in it, which can give a false lack of growth. Growth can be very sensitive to those sizes: making one residue 7% smaller cut one cycle's a hundredfold, and giving fragments that differ only in H their own sizes, in place of one, moved some onsets by over 200 K, in several functionals alike. The model also assumes that H crowds only H, that bare metal atoms crowd only each other, that a co-reactant's own O, N, halogen, Si, B, Al or Zn species crowd only each other (but for O beside a halide or oxide precursor), and that all the rest crowd each other. In DFT's layers those groups do crowd each other. The assumption stands in for a real layer's defects and for reactions on top of it, so the groups' amounts can add up to more than a real face holds. One further run has a single group."}, "checks_against_measurements": ["This model missed our pass mark against published processes (70% of each outcome right, and temperatures within 50 K, better than guessing their median and 75% in order). So did an earlier version, whose cases guided its changes. It ran at its own doses, on flat faces, and is fitted to no case, but wasn't built blind to any. Growth counted, self-limited or not, at any temperature that the paper tried, unless one foreign solid stayed favoured. The figures are rev-vdW-DF2's. Its new cases are too few for a pass. Of 6 processes that grew the metal, it grew it in 3, but all of those are just old cases with one more dose. In 6 that grew an oxide or a nitride, it grew no metal, but nothing else either. For 7 precursors, its temperatures of decomposition were a mean 219 K from the published ones (42% of the absolute temperature; +162 K with its sign), or 120 K (23%; +40 K) if their carbon can become graphite, against 85 K for guessing their median. Many of the published ones are only upper bounds, and one is disputed. On the old cases, which are no test of the changes, it grew the metal in 19 of the 24 that did (RPBE in 4, and rev-vdW-DF2 in 2 if every adsorbate crowds every other), and wrongly in 3 of the 11 that didn't. It was off by 78 K (16%; +58 K) in 18 lowest reported temperatures of growth, against 47 K for guessing, and by 267 K (50%; +255 K) in 8 of decomposition, or 126 K (24%; +37 K) with graphite, against 86 K. Temperatures outside 50 to 650 °C count as those ends, and without graphite 9 of the 15 precursors didn't decompose below 650 °C. Most of the processes that grew the metal burn the ligands of Ru, Rh or Ir, and none confirms the model's growth from a chloride, or of a silicide or an aluminide.", "The model also missed our pass mark on published processes for Co, Cu, Ni, Pt, W and four nitrides, with no silicide or aluminide among them. They were listed beforehand, but the model was then changed after runs on closely related cycles, and a few weren't calculated. In rev-vdW-DF2 it grew the metal in 13 of 15 that did (7 if every adsorbate crowds every other, and 4 in RPBE), though two of those were only a Cu precursor's own decomposition. The count stayed at 13 until more of nitrogen's steps were added, which made it 14, but that came after these results had been seen, so the gain is no test. It grew the metal in just 2 of 12 more that had been set aside as poorer tests. It grew a conducting nitride in 2 of 10 that did, and only from 450 °C. Of 28 that gave an oxide, another nitride or nothing, it wrongly grew the conductor in 11 (4 with that crowding), and nothing in 14. With O₂ or O₃ as the only co-reactant, all 12 processes of Co, Cu, Ni and W really gave oxides, but it gave the metal in 7. It was off by a mean 122 K (23% of the absolute temperature; +89 K with its sign) in 11 lowest reported temperatures of growth, most of all on the nitrides, against 79 K for guessing their median. In 11 temperatures of decomposition, many only bounds and none on Cu or Ni, it was off by 264 K (51%; +264 K), or 135 K (26%; +84 K) with graphite, against 66 K. Those figures count as 650 °C the 2 that didn't grow below that, and the 7 that didn't decompose (1 with graphite).", "Against the tabulated enthalpies of 26 whole reactions of 12 precursors (halides, carbonyls and RuO₄), for each molecule of precursor, the mean absolute error was 1.57 eV (47% of the mean size) in rev-vdW-DF2, 1.59 (47%) in r²SCAN+rVV10, 1.94 (57%) in optB88-vdW and 1.76 (52%) in RPBE. Every one was too far uphill in every method, so the methods' spread doesn't show this error. VASP repeated three of them in all but RPBE, and was a further 0.05 to 0.36 eV uphill (2% to 13% of the error). In rev-vdW-DF2, 93 differences between them of over 0.3 eV (5.1 on average) were 15% off, and 95% had the right sign. So rev-vdW-DF2 missed our pass mark (0.5 eV and 15%). For 3 that burn two precursors' ligands, the mean absolute error was 5.53 eV (8.9% of the mean size) in rev-vdW-DF2, 4.46 (7.1%) in r²SCAN+rVV10, 5.67 (9.1%) in optB88-vdW and 4.88 (7.8%) in RPBE. So rev-vdW-DF2 missed our pass mark (the same).", "Against 15 barriers of small molecules on Ru, Rh, Ir and NiAl, derived from measurements (three are those of functionals that match molecular beams, one of them RPBE), the mean absolute error was 0.41 eV (46% of the mean size) in rev-vdW-DF2, 0.50 (55%) in r²SCAN+rVV10, 0.35 (39%) in optB88-vdW and 0.16 (18%) in RPBE. On average rev-vdW-DF2 put the 7 from the gas 0.56 eV (77%) too low, the 5 splittings on the surface 0.29 eV (31%) too low and the 3 recombinations 0.28 eV (22%) too high. In rev-vdW-DF2, 29 differences between them of over 0.2 eV (0.87 on average) were 58% off, and 86% had the right sign. So rev-vdW-DF2 missed our pass mark (0.2 eV and 25%, with differences under 50% off and 85% right in sign). RPBE met it. Trends between faces are barely tested. No measured case had a halogen, a precursor or a large ligand, or was on Mo or a silicide.", "Against 9 binding energies of H, O and small molecules on Ru, Rh and Ir, derived from measurements, the mean absolute error was 0.33 eV (29% of the mean size) in rev-vdW-DF2, 0.49 (43%) in r²SCAN+rVV10, 0.33 (29%) in optB88-vdW and 0.29 (25%) in RPBE. In rev-vdW-DF2, all of them were too strong. RPBE's error is mostly that of NH₃ and two alkanes, which it binds too weakly or not at all. In rev-vdW-DF2, 7 differences between them of over 0.2 eV (0.61 on average) were 25% off, and 100% had the right sign. So rev-vdW-DF2 missed our pass mark (0.2 eV and 25%, with differences under 50% off and 85% right in sign). Trends between faces are barely tested. No measured case had a halogen, a precursor or a large ligand, or was on Mo or a compound."], "this_network": {"fragments": 48, "steps": {"with a saddle": 61, "with no saddle on their lowest proposed path": 1, "with an estimated top": 1, "dropped, since a fragment of theirs falls apart by itself": 3, "left out for want of a value": 2}, "layers": 9, "left_out": ["SiF* + H* → HF* + Si*", "SiCl* + H* → HCl* + Si*"]}, "how_steps_are_given": "Each functional's list is the reaction energy and the barrier (electronic, in eV), and log10 of the rate constant per second at 200, 300 and 400 °C. All are for the bare face, and count from reactants that lie apart, so crowding changes them. A rate is the constant times each reactant's coverage, and a landing's is for one site at its dose's pressure. The bonds and the prefactor are rev-vdW-DF2's, and the prefactor goes with the electronic barrier at 300 °C. The lists of fastest steps rank only scissions, chosen transfers and desorption, and not additions or most other reverse steps, which may be faster.", "cycle": {"simulation": "rev-vdW-DF2's at 575 °C", "outcome": "self-limited growth, off the film's composition", "its last cycle's balance for each Hf atom, to two figures, without traces but with side reactions, which an endless supply of gas can make huge": "2.7 HfF4(g) + 13 SiH2Cl2(g) → HfSi2(s) + 1.7 HfF3(g) + 0.18 SiHCl3(g) + 7.8 SiCl2(g) + 2.9 SiF2(g) + 7.9 H2(g) + 9.6 HCl(g)", "route": "One closed route along that cycle's net flows, for one unit of HfSi2. Others run beside it, so its net reaction needn't be the balance.", "net": {"reaction": "HfF4(g) + 4 SiH2Cl2(g) → HfSi2(s) + 2 SiF2(g) + 8 HCl(g)", "electronic energy, and free energy at 200, 300 and 400 °C with each gas at 1 bar, in eV": {"rev-vdW-DF2": [8.44, 5.19, 4.56, 3.93], "r²SCAN+rVV10": [9.42, 6.18, 5.55, 4.92], "optB88-vdW": [9.1, 5.85, 5.22, 4.59], "RPBE": [8.79, 5.54, 4.91, 4.28]}, "agreement": "The functionals agree on the sign at 300 °C, where they differ by up to 0.99 eV, or 20% of its mean size."}, "doses": [{"dose": "HfF4", "sum": "HfF4(g) + 3 Si* → HfSi(s) + 2 SiF2(g)", "steps": [{"step": "HfF4(g) → HfF4*", "rev-vdW-DF2": [-2.27, 0.0, 3.7, 3.7, 3.6], "r²SCAN+rVV10": [-2.7, 0.0, 3.3, 3.6, 3.6], "optB88-vdW": [-2.35, 0.0, 3.7, 3.7, 3.6], "RPBE": [-1.07, 0.0, 3.7, 3.7, 3.6]}, {"step": "HfF4* → HfF3* + F*", "rev-vdW-DF2": [0.42, 0.82, 4.8, 6.3, 7.4], "r²SCAN+rVV10": [0.54, 0.93, 3.5, 5.3, 6.5], "optB88-vdW": [0.43, 0.82, 4.7, 6.3, 7.3], "RPBE": [0.16, 0.47, 8.5, 9.3, 10.0], "bonds_at_the_saddle": "Hf–F 3.46 Å", "log10_prefactor": 13.5}, {"step": "HfF3* → HfF2* + F*", "rev-vdW-DF2": [0.71, 1.2, 0.0, 2.2, 3.8], "r²SCAN+rVV10": [0.85, 1.37, -1.8, 0.7, 2.5], "optB88-vdW": [0.7, 1.14, 0.6, 2.7, 4.2], "RPBE": [0.82, 1.15, 0.5, 2.7, 4.2], "bonds_at_the_saddle": "Hf–F 2.77 Å", "log10_prefactor": 12.8}, {"step": "HfF2* → HfF* + F*", "rev-vdW-DF2": [0.95, 1.61, -3.4, -0.4, 1.7], "r²SCAN+rVV10": [1.14, 1.83, -5.8, -2.4, 0.0], "optB88-vdW": [0.95, 1.63, -3.6, -0.5, 1.6], "RPBE": [0.63, 1.42, -1.3, 1.3, 3.1], "bonds_at_the_saddle": "Hf–F 4.15 Å", "log10_prefactor": 13.8}, {"step": "HfF* → Hf* + F*", "rev-vdW-DF2": [0.95, 1.52, -4.0, -1.2, 0.8], "r²SCAN+rVV10": [1.1, 1.58, -4.7, -1.7, 0.3], "optB88-vdW": [0.92, 1.44, -3.3, -0.6, 1.3], "RPBE": [1.08, 1.61, -5.0, -2.0, 0.1], "bonds_at_the_saddle": "Hf–F 2.92 Å", "log10_prefactor": 12.1}, {"step": "Hf* → Hf(s)", "reaction_energy_eV": {"rev-vdW-DF2": -1.46, "r²SCAN+rVV10": -1.71, "optB88-vdW": -1.49, "RPBE": -1.51}}, {"step": "1/2 Hf(s) + Si* → 1/2 HfSi2(s)", "times": "2", "reaction_energy_eV": {"rev-vdW-DF2": -0.97, "r²SCAN+rVV10": -1.07, "optB88-vdW": -0.96, "RPBE": -0.96}}, {"step": "HfSi2(s) → HfSi(s) + Si*", "reaction_energy_eV": {"rev-vdW-DF2": 0.21, "r²SCAN+rVV10": 0.19, "optB88-vdW": 0.21, "RPBE": 0.19}}, {"step": "Si* + F* → SiF*", "times": "2", "rev-vdW-DF2": [0.62, 0.79, 4.0, 5.5, 6.5], "r²SCAN+rVV10": [0.72, 0.91, 2.7, 4.4, 5.6], "optB88-vdW": [0.58, 0.75, 4.5, 5.9, 6.8], "RPBE": [0.75, 0.87, 3.1, 4.7, 5.9], "bonds_at_the_saddle": "F–Si 2.25 Å", "log10_prefactor": 12.4}, {"step": "SiF* + F* → SiF2*", "times": "2", "rev-vdW-DF2": [0.02, 0.29, 9.5, 10.1, 10.5], "r²SCAN+rVV10": [-0.12, 0.2, 10.5, 10.9, 11.2], "optB88-vdW": [0.08, 0.34, 8.9, 9.6, 10.1], "RPBE": [0.0, 0.23, 10.1, 10.6, 10.9], "bonds_at_the_saddle": "Si–F 2.41 Å", "log10_prefactor": 12.6}, {"step": "SiF2* → SiF2(g)", "times": "2", "rev-vdW-DF2": [1.9, 1.9, -2.4, 0.9, 3.2], "r²SCAN+rVV10": [2.23, 2.23, -5.9, -2.0, 0.8], "optB88-vdW": [1.88, 1.88, -2.1, 1.2, 3.4], "RPBE": [1.36, 1.36, 3.4, 5.7, 7.3], "log10_prefactor": 17.7}]}, {"dose": "SiH2Cl2", "sum": "HfSi(s) + 4 SiH2Cl2(g) → HfSi2(s) + 8 HCl(g) + 3 Si*", "steps": [{"step": "SiH2Cl2(g) → SiH2Cl2*", "times": "4", "rev-vdW-DF2": [-1.74, 0.0, 4.9, 4.9, 4.8], "r²SCAN+rVV10": [-1.76, 0.0, 4.9, 4.9, 4.8], "optB88-vdW": [-1.7, 0.0, 4.9, 4.9, 4.8], "RPBE": [-0.65, 0.0, 4.9, 4.9, 4.8]}, {"step": "SiH2Cl2* → SiH2Cl* + Cl*, with no saddle by assumption", "times": "4", "note": "Many starts of SiH2Cl2* fell apart as they relaxed on the learned potential PET-MAD, so the simulation lets it split and rejoin with no saddle, beside any path that has one. DFT didn't test that.", "reaction_energy_eV": {"rev-vdW-DF2": -0.52, "r²SCAN+rVV10": -0.52, "optB88-vdW": -0.59, "RPBE": -0.63}}, {"step": "SiH2Cl* → SiHCl* + H*", "times": "4", "rev-vdW-DF2": [0.04, 0.31, 10.2, 10.8, 11.1], "r²SCAN+rVV10": [0.04, 0.3, 10.4, 10.9, 11.2], "optB88-vdW": [0.07, 0.37, 9.6, 10.2, 10.7], "RPBE": [0.07, 0.32, 10.2, 10.7, 11.1], "bonds_at_the_saddle": "Si–H 2.02 Å", "log10_prefactor": 13.5}, {"step": "SiHCl* → SiH* + Cl*", "times": "4", "rev-vdW-DF2": [-0.16, 0.04, 12.3, 12.3, 12.4], "r²SCAN+rVV10": [-0.12, 0.13, 11.3, 11.5, 11.7], "optB88-vdW": [-0.21, 0.07, 12.0, 12.1, 12.2], "RPBE": [-0.19, 0.16, 11.1, 11.4, 11.5], "bonds_at_the_saddle": "Si–Cl 2.74 Å", "log10_prefactor": 12.7}, {"step": "SiH* → Si* + H*", "times": "4", "rev-vdW-DF2": [-0.11, 0.29, 10.8, 11.2, 11.5], "r²SCAN+rVV10": [-0.16, 0.29, 10.7, 11.1, 11.5], "optB88-vdW": [-0.02, 0.39, 9.7, 10.3, 10.8], "RPBE": [-0.07, 0.35, 10.1, 10.7, 11.1], "bonds_at_the_saddle": "Si–H 1.92 Å", "log10_prefactor": 13.7}, {"step": "HfSi(s) + Si* → HfSi2(s)", "reaction_energy_eV": {"rev-vdW-DF2": -0.21, "r²SCAN+rVV10": -0.19, "optB88-vdW": -0.21, "RPBE": -0.19}}, {"step": "Cl* + H* → HCl(g)", "times": "8", "note": "No minimum was found for HCl*, whose pieces stand for it.", "rev-vdW-DF2": [1.99, 1.99, -5.9, -2.2, 0.3], "r²SCAN+rVV10": [2.1, 2.1, -7.0, -3.1, -0.4], "optB88-vdW": [2.07, 2.07, -6.7, -2.9, -0.2], "RPBE": [1.53, 1.53, -0.9, 1.9, 3.8], "log10_prefactor": 15.3}]}]}, "competing_reactions": {"fastest_steps_of_each_reactant_and_ligand": {"HfF4*": [{"step": "HfF4* → HfF3* + F*", "values": "as above"}, {"step": "HfF4* + SiH3* → HfF3* + SiH3F*", "rev-vdW-DF2": [0.69, 0.95, 2.9, 4.6, 5.9], "r²SCAN+rVV10": [0.78, 1.05, 1.9, 3.8, 5.2], "optB88-vdW": [0.71, 0.99, 2.5, 4.3, 5.6], "RPBE": [0.43, 0.93, 3.1, 4.8, 6.1], "bonds_at_the_saddle": "Hf–F 2.04 Å, F–Si 2.15 Å", "log10_prefactor": 13.0}, {"step": "HfF4* + Si* → HfF3* + SiF*", "note": "Its top is the highest of several saddles.", "rev-vdW-DF2": [1.04, 1.21, 0.1, 2.4, 3.9], "r²SCAN+rVV10": [1.27, 1.36, -1.4, 1.1, 2.9], "optB88-vdW": [1.01, 1.17, 0.6, 2.8, 4.3], "RPBE": [0.91, 1.0, 2.3, 4.2, 5.5], "bonds_at_the_saddle": "Hf–F 3.51 Å, F–Si 1.68 Å", "log10_prefactor": 13.0}, {"step": "HfF4* → HfF4(g)", "rev-vdW-DF2": [2.27, 2.27, -6.0, -2.0, 0.8], "r²SCAN+rVV10": [2.7, 2.7, -10.7, -5.8, -2.5], "optB88-vdW": [2.35, 2.35, -6.9, -2.7, 0.2], "RPBE": [1.07, 1.07, 6.8, 8.6, 9.8], "log10_prefactor": 17.9}], "SiH2Cl2*": [{"step": "SiH2Cl2* → SiH2Cl* + Cl*, with no saddle by assumption", "values": "as above"}, {"step": "SiH2Cl2* → SiHCl2* + H*", "rev-vdW-DF2": [-0.18, 0.2, 11.5, 11.8, 12.0], "r²SCAN+rVV10": [-0.14, 0.21, 11.4, 11.7, 11.9], "optB88-vdW": [-0.2, 0.22, 11.3, 11.6, 11.9], "RPBE": [-0.15, 0.23, 11.2, 11.6, 11.8], "bonds_at_the_saddle": "Si–H 1.95 Å", "log10_prefactor": 13.6}, {"step": "SiH2Cl2* → SiH2Cl* + Cl*", "rev-vdW-DF2": [-0.52, 0.19, 10.7, 11.0, 11.2], "r²SCAN+rVV10": [-0.52, 0.16, 11.0, 11.3, 11.5], "optB88-vdW": [-0.59, 0.23, 10.3, 10.7, 10.9], "RPBE": [-0.63, 0.09, 11.8, 11.9, 12.0], "bonds_at_the_saddle": "Cl–Si 2.64 Å", "log10_prefactor": 12.7}, {"step": "SiH2Cl2* → SiH2Cl2(g)", "rev-vdW-DF2": [1.74, 1.74, -1.2, 1.9, 4.0], "r²SCAN+rVV10": [1.76, 1.76, -1.4, 1.7, 3.9], "optB88-vdW": [1.7, 1.7, -0.8, 2.2, 4.3], "RPBE": [0.65, 0.65, 10.4, 11.5, 12.2], "log10_prefactor": 17.2}]}, "the_precursor_alone": {"about": "One dose and purge of the precursor on the clean face at 400 °C, in rev-vdW-DF2's simulation.", "gases_given_off_less_taken_up_per_nm2": {}, "left_on_each_nm2": {"Si*": 0.06}}, "by_thermodynamics": {"about": "Each reactant's most favourable overall reaction by itself or with the film, whatever its rate, among the calculated solids and this network's gases, by rev-vdW-DF2's free energy at 300 °C.", "HfF4": {"reaction": "HfF4(g) → HfF4(s)", "electronic energy, and free energy at 200, 300 and 400 °C with each gas at 1 bar, in eV": {"rev-vdW-DF2": [-1.99, -0.91, -0.7, -0.5], "r²SCAN+rVV10": [-2.72, -1.64, -1.43, -1.23], "optB88-vdW": [-2.29, -1.21, -1.0, -0.8], "RPBE": [-0.54, 0.53, 0.74, 0.95]}, "agreement": "The functionals disagree on the sign at 300 °C, where they differ by up to 2.17 eV, or 224% of its mean size."}, "SiH2Cl2": {"reaction": "2 HfSi(s) + SiH2Cl2(g) → 3/2 HfSi2(s) + 1/2 HfCl4(g) + H2(g)", "electronic energy, and free energy at 200, 300 and 400 °C with each gas at 1 bar, in eV": {"rev-vdW-DF2": [-0.73, -1.0, -1.05, -1.1], "r²SCAN+rVV10": [-0.57, -0.84, -0.89, -0.94], "optB88-vdW": [-0.7, -0.97, -1.02, -1.07], "RPBE": [-0.59, -0.87, -0.92, -0.97]}, "agreement": "The functionals agree on the sign at 300 °C, where they differ by up to 0.16 eV, or 16% of its mean size."}}, "decomposition_in_the_gas": {"method": "Single points in Gaussian bases in our DFT code, on PBE0-D3(BJ) structures, for the single steps that a search with the learned potential OrbMol-v2 found likeliest. Saddles have transition-state theory's rates, and bonds that break without one a ceiling, from rejoining at every collision. The rates are for 10 Pa of the vapour in 100 Pa of N2, and are forward ones alone, so less is lost where the products rejoin. Surfaces, chains and routes of several steps aren't counted, and can be far faster. Against 5 measured rates of silanes' and aluminium alkyls' eliminations at high pressure, the rates were off by a mean factor of 18.1 in ωB97M-V, 19.8 in PBE0-D3(BJ) and 86.0 in r²SCAN-D4. As free-energy barriers, in ωB97M-V, 8 differences between them of over 0.2 eV (0.68 on average) were 29% off, and 100% had the right sign. So ωB97M-V missed our pass mark (tenfold, with differences under 50% off and 85% right in sign). No transition metal's rate was checked, nor the slowing at low pressure. These rates aren't in the simulation.", "HfF4": {"fastest_at_400_°C": "HfF4 → HfF3 + F", "doubts": ["Some of these results are doubtful; see the notes after them."], "log10 of a ceiling on the calculated channels' forward rate per second at 200, 300 and 400 °C": {"ωB97M-V": [-55.9, -43.1, -34.3], "PBE0-D3(BJ)": [-54.0, -41.6, -33.0], "r²SCAN-D4": [-55.5, -42.9, -34.1], "ωB97M(2)": [-55.4, -42.7, -33.9], "CCSD(T)": [-57.0, -43.9, -35.0]}, "notes_on_the_results": {"doubts": ["The splitting of Hf2F8 isn't counted as decomposition. In ωB97M-V, 4.24% of the formula units in 10 Pa are single HfF4 at 100 °C, and 100% at 400 °C. The total lacks their reactions with each other, and the oligomers' own channels."]}}, "SiH2Cl2": {"fastest_at_400_°C": "SiH2Cl2 → SiHCl + HCl", "log10 of the calculated channels' forward rate per second at 200, 300 and 400 °C": {"ωB97M-V": [-18.9, -13.3, -9.4], "PBE0-D3(BJ)": [-17.4, -12.1, -8.4], "r²SCAN-D4": [-18.2, -12.7, -8.9], "ωB97M(2)": [-19.7, -14.0, -10.0], "CCSD(T)": [-19.3, -13.6, -9.7]}}}}, "simulated_growth": {"about": "Simulated every 25 °C. Growth is the metal's atoms a nm² in the last cycle, and counts from 0.15. It's unlimited, as in chemical vapour deposition, if it's over 30 or if a dose of the precursor by itself still deposits over a quarter as much after 200 to 1,900 s of it, on the shared steps, which lack any traps or routes that this cycle's add. That deposit may then still be changing, by tenfold or more. What one reactant deposits otherwise is named at about that share, and etching is a net loss of the metal. Such rates assume an endless supply of gas. Self-limited growth needn't be saturated, since the cycle may clear the residues that stop a reactant by itself. A window is where growth is self-limited, the metal's share of the deposit is within 9 at.% of the film's, the precursor doesn't go on depositing with its residues, and no foreign solid is named. One is named only if it's favoured at the end of every dose (in unlimited growth, of the precursor's), among the elements and the incomplete set of compounds, nearly all binary, that were calculated. The face also has to hold over one atom a nm² of each of its foreign elements, even if only in whole ligands, so a solid may be favoured within a window too. Of several, the one that gains most for each of its atoms is named, though another may be more stable. All four functionals put every checked deposition from a halide, a carbonyl or RuO4 too far uphill, by about half of its enthalpy's mean size, so a lack of growth, or etching, may be false even where they agree.", "doubt": "HfF3 leaves as fast as its vapour pressure in the model allows at 575 °C in r²SCAN+rVV10. That rate is an upper bound, and the pressure can be several powers of ten off, so any etching, onset or end of growth there is unsure. In rev-vdW-DF2 HfF4's dose is over 10,000 times its vapour pressure at 50 to 225 °C, so it would probably just condense there. The model doesn't let it, so any growth there may be false.", "rev-vdW-DF2": {"outcomes": {"50 to 550 °C": "no growth of HfSi", "575 °C": "self-limited growth, off the film's composition", "600 to 625 °C": "no growth of HfSi", "650 °C": "self-limited growth, off the film's composition"}, "°C": [100, 150, 200, 250, 300, 350, 400], "Hf in a cycle": [0, 0, 0, 0, 0, 0, 0.022], "Si in a cycle": [0, 0, 0, 0, 0, 0, 0.045], "Hf from the precursor alone": [0, 0, 0, 0, 0, 0, 0], "at_400_°C_where_the_cycles_give_no_growth": {"left_on_each_nm2": {"Si*": 15}, "most_limiting_step": "SiF2* → SiF2(g), in the dose and purge of HfF4. Its barrier on the bare face is 1.90 eV. Made ten times faster both ways, it raises the growth a few cycles later from 0.022 to 0.036, the most of 17 tried that pile up no residue. Over the last 20 of 200 more cycles the mean growth is 0.036 with that haste, and 0.022 without."}}, "r²SCAN+rVV10": {"outcomes": {"50 to 650 °C": "no growth of HfSi"}, "°C": [100, 150, 200, 250, 300, 350, 400], "Hf in a cycle": [0, 0, 0, 0, 0, 0, 0], "Si in a cycle": [0, 0, 0, 0, 0, 0, 0], "Hf from the precursor alone": [0, 0, 0, 0, 0, 0, 0], "at_400_°C_where_the_cycles_give_no_growth": {"left_on_each_nm2": {"Si*": 15, "HfF4*": 1.3, "HfF3*": 0.23}}}, "optB88-vdW": {"outcomes": {"50 to 500 °C": "no growth of HfSi", "525 to 650 °C": "self-limited growth, off the film's composition"}, "°C": [100, 150, 200, 250, 300, 350, 400], "Hf in a cycle": [0, 0, 0, 0, 0, 0, 0.02], "Si in a cycle": [0, 0, 0, 0, 0, 0, 0.04], "Hf from the precursor alone": [0, 0, 0, 0, 0, 0, 0], "at_400_°C_where_the_cycles_give_no_growth": {"left_on_each_nm2": {"Si*": 15, "HfF3*": 0.085}, "most_limiting_step": "SiF2* → SiF2(g), in the dose and purge of HfF4. Its barrier on the bare face is 1.88 eV. Made ten times faster both ways, it raises the growth a few cycles later from 0.02 to 0.031, the most of 19 tried that pile up no residue. Over the last 20 of 200 more cycles the mean growth is 0.031 with that haste, and 0.02 without."}}, "RPBE": {"outcomes": {"50 to 650 °C": "no growth of HfSi"}, "°C": [100, 150, 200, 250, 300, 350, 400], "Hf in a cycle": [0, 0, 0, 0, 0, 0, 0], "Si in a cycle": [0, 0, 0, 0, 0, 0, 0], "Hf from the precursor alone": [0, 0, 0, 0, 0, 0, 0], "at_400_°C_where_the_cycles_give_no_growth": {"left_on_each_nm2": {"Si*": 15}, "most_limiting_step": "HfF* → Hf* + F*, in the dose and purge of HfF4. Its barrier on the bare face is 1.61 eV. Made ten times faster both ways, it raises the growth a few cycles later from 1.5e-07 to 1.5e-06, the most of 24 tried that pile up no residue. Over the last 20 of 200 more cycles the mean growth is 1.5e-06 with that haste, and 1.5e-07 without. It makes a bare adatom, which real growth may not need."}}, "rev-vdW-DF2, if every adsorbate crowds every other": {"50 to 650 °C": "no growth of HfSi"}, "rev-vdW-DF2, if a metal atom can join or leave the film with one halogen, as at a kink": {"50 to 500 °C": "no growth of HfSi", "525 to 575 °C": "self-limited growth, off the film's composition", "600 to 650 °C": "self-limited growth, off the film's composition; a dose converts or removes nearly all of the main solid within reach, so the amounts may depend on that assumed depth"}}, "one_simulated_cycle": {"about": "Cycle 4 of rev-vdW-DF2's simulation at 575 °C, on each nm². Only the largest amounts are given.", "doses": [{"dose": "HfF4", "gases_given_off_less_taken_up": {"SiF2(g)": 0.43, "HfF4(g)": -0.41, "HfF3(g)": 0.26}, "left_after_its_purge": {"Si*": 15}, "change_in_solids": {"HfSi(s)": 0.58, "HfSi2(s)": -0.5}}, {"dose": "SiH2Cl2", "gases_given_off_less_taken_up": {"SiH2Cl2(g)": -1.9, "HCl(g)": 1.4, "H2(g)": 1.2, "SiCl2(g)": 1.2, "SiHCl3(g)": 0.027}, "left_after_its_purge": {"Si*": 15}, "change_in_solids": {"HfSi2(s)": 0.65, "HfSi(s)": -0.58}}]}, "simulated_window_up_to_400_°C": {"rev-vdW-DF2": "none", "r²SCAN+rVV10": "none", "optB88-vdW": "none", "RPBE": "none", "agreement": "No functional has one.", "rev-vdW-DF2, if every adsorbate crowds every other": "none", "rev-vdW-DF2, if the steps whose tops weren't found have no barrier": "none", "rev-vdW-DF2, if a metal atom can join or leave the film with one halogen, as at a kink": "none"}}